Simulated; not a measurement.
{"film": "amorphous InGaZnO₄ (cooled at 270 K/ps)", "defect": "one H in an oxygen vacancy", "method": "Plane-wave PAW DFT in VASP 6.6.1, with the potentials In_d, Ga_d_GW, Zn, O and H, at 450 eV, in a periodic amorphous cell of about 72 metal atoms, made self-consistent at the one k-point (¼, ¼, ¼). Each run begins with a rough one in PBEsol, which in a charged cell gives a BRMIX warning, as it starts from neutral atoms. Every run is a single point at a structure that r²SCAN relaxed in our DFT code, in a cell that a learned potential had quenched. A defect's structure is a minimum from a search about one site. It needn't be the lowest there, nor its charge the stable one. The cell has one defect for about 100 O, and a uniform background cancels any charge. Its O are matched to the perfect film's by the least movement, which also names any vacant site, and a distance from the defect is from the nearest of that site and its H. r²SCAN and LAK are meta-GGAs, and HSE06 is a screened hybrid. A shift is a core electron's binding energy, as XPS sees it, less its element's mean in the perfect cell. An initial-state shift has no hole, and is that of the depth of r²SCAN's 1s level, for the metals too. A shift with the hole comes from the cost in total energy of taking an electron from one atom's O 1s, In 3d, Ga 2p or Zn 2p shell and out of the cell, while the valence electrons relax, without spin, and the atoms and the other core electrons are held. That cost less the 1s level's depth is set against its mean over eight O, or two atoms of that metal, drawn at random from the perfect cell, and the difference is added to the initial-state shift. A defect's cell is aligned with the perfect one on the levels of the half of the atoms that lie furthest from the defect. The atoms described are any hydroxyl's O, the nearest metal to any H on metal and, where electrons are trapped, the nearby metal or pair of metals whose spheres gain most s electrons in r²SCAN. Beside an H, those must also match the metals that hold the electrons in our DFT code. If that leaves no O or no metal, the most changed one is added, which is that within 4 Å whose 1s level the defect moves most, up or down. In, Ga and Zn count as bonded to O within 2.65, 2.35 and 2.5 Å, and to H within 2.45, 2.2 and 2.25, and H to O within 1.3.", "film's_making": "The film is modelled by 8 cubic, periodic and stoichiometric cells of 168 atoms, with no surface and no hydrogen of their own. A learned potential cooled each from a melt, at 270 K/ps from 1,900 to 700 K, at no pressure. r²SCAN relaxed the cells to zero pressure, though a cube keeps a shear stress of about 1 GPa, and aged them: it put a vacancy (neutral, and +2) or a proton at each O, or a hydride beside each metal atom, relaxed, undid that and relaxed again, and kept any form that was over 0.04 eV lower with no O–O or metal–metal bond. A wider search can still find lower ones. A sputtered or ALD film isn't made so, and its structure may differ.", "known_errors": "An initial-state shift can have the wrong sign beside a defect: in our first 450 or so defects, r²SCAN's hole added 0.4 to 1.0 eV at a hydroxyl, and took 0.3 to 1.0 eV from a metal with trapped electrons, 0.2 ± 0.1 from a hydride's metal and 0.1 ± 0.2 from an O beside a vacancy. Beside a charged defect that was alone, with no free carriers, the shifts would be roughly 0.2 eV higher for each positive charge and lower for each negative one, which can be 100% of them, and that isn't added. The few drawn atoms leave the zero of the shifts with a hole unsure by about 0.04 eV, or 8% of a shift of 0.5 eV. In five defects' cells, a cutoff of 600 eV or four k-points moved r²SCAN's shifts by at most 0.01 eV, or 2% of their mean size. Between gases, such shifts were within about 5% of those of PySCF with all electrons, though each metal had only two or three gases. No larger cell was tried, and no second code has repeated a film.", "lab_check": "Against hydroxyls' measured O 1s shifts in eight crystalline hydroxides and oxyhydroxides, r²SCAN's were 14% (0.16 eV) off on average, mostly too small, which passes our bar of 25%. LAK's and HSE06's were 12% off. In amorphous InGaZnO₄, ZnGa₂O₄ and ZnAl₂O₄, seven separations of O 1s from a metal's line, less the same in that metal's own oxide, were 92% (0.23 eV) off in r²SCAN, which misses that bar, though the sources themselves scatter by 0.1 to 0.3 eV. The shifts of metal–metal bonds in GaSe and InSe had the right sign and were 33% too small, but are too few for a test. No shift at a vacancy or a hydride was checked.", "series": "XPS shifts: single H atoms in oxygen vacancies in amorphous InGaZnO₄ (cooled at 270 K/ps)", "cell": {"name": "cell 4, site 84, from a later search", "atoms_with_no_defect": "In24 Ga24 Zn24 O96", "side_Å": 12.87, "film's_density_g/cm³": 5.75}, "charge": "−1", "hydrogen_is": "H on metal", "metals_about_the_vacant_site_in_the_perfect_film": "InGaZn", "atoms_within_4_Å_of_the_defect_or_described_below,_by_their_numbers_in_this_cell,_xyz_in_Å": "the vacant site: 0.83 -1.41 2.20; H 167: 0.00 0.00 0.00; In 20: 1.93 -1.34 2.94; Ga 34: -0.05 -0.20 1.67; Ga 33: -0.53 1.15 -1.34; O 143: 1.17 1.84 -0.82; O 110: 2.88 -2.11 1.13; O 93: -2.05 -0.16 -1.45; O 155: -1.84 -0.64 1.62; Zn 51: 1.36 -2.65 -0.09; O 128: 1.91 -1.24 -1.40; O 89: 0.30 1.51 2.33; Ga 37: 1.33 2.37 1.01; O 127: 2.19 -3.01 4.20; Zn 70: 2.70 0.64 -1.10; O 78: 0.09 -1.44 5.11; O 83: -0.61 -3.87 3.28; O 102: -0.49 -3.14 0.05; Ga 31: -3.05 -0.16 0.20; In 19: -1.92 -2.79 1.69; O 116: 3.42 0.02 3.56; O 140: -1.39 2.74 -1.25; O 92: -0.47 0.71 -3.23; Ga 43: 1.18 -4.47 3.66; In 6: -1.79 -2.57 -1.62; In 1: 1.02 -0.90 -3.26; O 156: -3.04 1.70 0.77; Zn 59: -1.39 -2.64 4.73; O 136: 3.04 1.77 1.13; O 154: 2.04 -4.96 2.10; O 147: -3.17 -2.30 -0.02", "about_this_form": ["A wider search in r²SCAN has since found a lower form at this site and charge.", "The perfect film here is a lower form of the cell, to which the search for this defect led, though the drawn atoms are the first form's.", "Its H is bonded as at charge +1, and metals nearby trap the two further electrons. Except in Ga-rich films with no In, such forms nearly always lie over their site's form at +1 in HSE06, even with the Fermi level at the conduction edge."], "atoms": [{"line": "O 1s of atom 155", "is": "the most changed O within 4 Å", "neighbours_(and_how_many_O_each_metal_has)": "Ga at 1.85 Å (2 O), Ga at 1.92 Å (5 O), In at 2.16 Å (6 O)", "from_the_defect_Å": 2.54, "in_the_perfect_film": "Ga at 1.88 Å (5 O), Ga at 1.91 Å (5 O), In at 2.14 Å (6 O)", "moved_from_there_Å": 0.34, "initial-state_shift_in_r²SCAN_eV": 0.03, "of_which_the_change_from_the_perfect_film_eV": 0.48, "shift_with_the_hole_eV": {"r²SCAN": 0.02, "LAK": 0.02, "HSE06": 0.05}}, {"line": "Ga 2p of atom 34", "is": "a metal with a share of the trapped electrons", "neighbours": "O at 1.85 and 1.87 Å; H at 1.68 Å; nearest metal In at 2.62 Å", "from_the_defect_Å": 1.59, "in_the_perfect_film": "O at 1.88, 1.88, 1.91, 2.05 and 2.05 Å; nearest metal In at 3.02 Å", "moved_from_there_Å": 1.29, "s_electrons_gained_in_r²SCAN": 0.17, "initial-state_shift_in_r²SCAN_eV": 0.4, "of_which_the_change_from_the_perfect_film_eV": 0.56, "shift_with_the_hole_eV": {"r²SCAN": -0.25, "LAK": -0.31, "HSE06": -0.26}}, {"line": "In 3d of atom 20", "is": "a metal with a share of the trapped electrons", "neighbours": "O at 2.11, 2.11 and 2.19 Å; nearest metal Ga at 2.62 Å", "from_the_defect_Å": 1.33, "in_the_perfect_film": "O at 2.05, 2.08, 2.13, 2.14 and 2.23 Å; nearest metal Zn at 3.16 Å", "moved_from_there_Å": 0.94, "s_electrons_gained_in_r²SCAN": 0.13, "initial-state_shift_in_r²SCAN_eV": 0.35, "of_which_the_change_from_the_perfect_film_eV": 0.6, "shift_with_the_hole_eV": {"r²SCAN": -0.02, "LAK": -0.04, "HSE06": -0.04}}], "other_atoms_within_4_Å": {"columns": "the atom (and its neighbours), its distance from the defect in Å, its initial-state shift in r²SCAN, and the change in that from the perfect film, in eV", "rows": ["Ga 33 (4 O and 1 H, was 4 O) 1.85 0.40 0.02", "O 143 (Ga2Zn) 2.33 0.07 -0.31", "O 110 (In2Zn2) 2.42 0.29 0.10", "O 93 (InGa3) 2.51 0.65 -0.21", "Zn 51 (4 O) 2.66 0.28 0.41", "O 128 (InZn3) 2.68 0.19 -0.06", "O 89 (InGa2) 2.79 0.06 0.14", "Ga 37 (4 O) 2.90 0.07 0.06", "O 127 (In2Ga) 2.90 0.02 0.02", "Zn 70 (4 O) 2.98 -0.14 -0.15", "O 78 (InGaZn, was Ga2Zn) 3.00 -0.23 -0.33", "O 83 (InGa2Zn) 3.05 0.40 0.03", "O 102 (In2Zn2) 3.06 0.41 0.35", "Ga 31 (5 O) 3.06 0.22 0.05", "In 19 (6 O) 3.12 0.34 0.32", "O 116 (InGa2) 3.25 -0.04 -0.04", "O 140 (InGa2) 3.31 -0.36 -0.23", "O 92 (InGa2Zn) 3.34 0.78 -0.11", "Ga 43 (4 O) 3.41 -0.08 0.05", "In 6 (6 O) 3.53 0.39 0.19", "In 1 (6 O) 3.53 0.27 -0.35", "O 156 (Ga3) 3.56 0.00 -0.19", "Zn 59 (4 O) 3.58 -0.04 -0.01", "O 136 (Ga2) 3.70 -0.25 0.05", "O 154 (In2Ga) 3.76 -0.12 0.06", "O 147 (In3Ga) 3.91 0.01 0.11"]}, "initial-state_shifts_in_r²SCAN_of_the_cell's_95_O": {"mean_change_from_the_perfect_film_of_the_17_within_4_Å_eV": -0.01, "greatest_eV": {"here": 0.78, "at_the_same_sites_in_the_perfect_film": 0.89}, "number_over_+0.8_eV": {"here": 0, "at_the_same_sites_in_the_perfect_film": 2}}, "rough_addition_to_the_shifts_beside_the_defect_if_it_were_alone,_with_no_background_or_free_carriers,_as_a_point_charge_in_the_film's_calculated_static_permittivity_eV": -0.21, "mean_seconds_for_one_hole_on_16_vCPUs,_with_the_last_two_starting_from_r²SCAN's_orbitals": {"the start in PBEsol": 254, "r²SCAN": 415, "LAK": 494, "HSE06": 2476}, "run_times": ["r²SCAN ground state, with core levels and field gradients, in VASP, 2 runs (168 atoms): 589 to 674 s each on 16 vCPUs (AMD EPYC, Intel Xeon).", "single points with a core hole in r²SCAN, then LAK, then HSE06, in VASP, 3 runs (168 atoms): 3,212 to 4,016 s each on 16 vCPUs (AMD EPYC, Intel Xeon).", "LAK ground state, with core levels and field gradients, in VASP (168 atoms): 821 s on 16 vCPUs (Intel Xeon).", "HSE06 ground state, with core levels and field gradients, in VASP (168 atoms): 2,189 s on 16 vCPUs (Intel Xeon)."]}